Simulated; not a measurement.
{"step": "Ir(EtCp)(cod)* → Ir(EtCp)* + cod*", "covered_by": "(EtCp)*, 2 in the cell, or 1.1 a nm²", "abbreviations": {"EtCp": "ethylcyclopentadienyl, C7H9", "cod": "1,5-cyclooctadiene, C8H12"}, "face": "Ir(211)", "about": "Part of a network of reactions for the thermal atomic layer deposition of Ir on itself. The slab was cut from the crystal at rev-vdW-DF2's lattice (a = 3.859 Å), and is 8.5 Å thick, with its lowest 50% of atoms held. It has (111) terraces three atoms wide, between (100) steps. In rev-vdW-DF2's tests of this slab with Cl, CO and an adatom, a finer k-mesh than the energies' moved an energy of adsorption by up to 0.008 eV (0.4%), a wider cell (where the site was the same) by 0.009 eV (0.5%), and more held layers by 0.02 eV (1.2%), where the percentages are of those energies' mean size.", "method": "Plane-wave PAW DFT in our DFT code. rev-vdW-DF2 made the structures and vibrations, from starts that learned potentials proposed, and r²SCAN+rVV10, optB88-vdW and RPBE are single points on those structures. optB88-vdW is close kin to rev-vdW-DF2, so their agreement shows little. RPBE has no dispersion, so it binds large fragments too weakly, to the slab and to each other. A star marks what is adsorbed. Energies are electronic, with no zero-point energy unless they say so. PET-MAD ran with D3 dispersion. The slab is Ir120, with its lowest 60 atoms held, in a cell of 1.82 nm² by 30 Å, with a dipole correction. Its k-mesh is 2×2 shifted for structures and 2×2 shifted for energies, which are extrapolated from a Gaussian smearing of 0.2 eV. Each energy had a search for lower electronic states. rev-vdW-DF2's also tested for a magnet, and the other methods have spin only where it found one. In a bond or a structure the slab's atoms are marked (s) and the layer's (l), and z is from the slab's highest atom under the layer alone. Atoms count as bonded within 1.22 times the sum of their covalent radii plus 0.1 Å, and hollows of different stacking aren't told apart. Wavenumbers are with the slab held still, so by the reduced mass the stretch of a bond to one of its atoms is too low, by up to about half where that atom is much the lighter. The layer is held still too, so the stretch of a heavy atom's bond to one of its light atoms can be several times too low. The layer's copies are spectators, and whatever the equation names is added to them. Every structure has that same count, which stay whole on the slab but are arranged anew, and its energy is taken against the layer alone, as its own search arranged it, which needn't be the lowest way. What is added can squeeze the spectators into the rest of a small cell, which can cost more than on a wide face at this coverage. Only a metal atom that is added, bare or in a complex, may bond to spectators, and not if one of its ligands is their like. Any other bond to one counts as another species, and so as another step. Whether such a layer would form, or last at a process's temperature, isn't tested here. Each reactant and product is at its lowest found, in a cell of its own with the whole layer. But Ir(EtCp)(cod)* was sought by landing the free molecule, so a lower form may lie behind a barrier. A path may pass through such a form, and the values still count from the given one.", "the_layer_alone_in_rev-vdW-DF2": {"copies_by_their_bonds": {"C to 1 Ir (×5)": 2}}, "search": "The learned potential PET-MAD began 32 scans, tried tops in 112 further arrangements of the spectators, and refined the lowest. A further search put DFT's top on the clean face among the spectators. Another search began from a low pose of Ir(EtCp)(cod)* that DFT had relaxed. DFT tried only the lowest few paths, and a lower one may exist. Moves between sites, of the spectators too, are taken to be faster than the step.", "known_errors": ["Against 15 barriers of small molecules on Ru, Rh, Ir and NiAl, derived from measurements (three are those of functionals that match molecular beams, one of them RPBE), the mean absolute error was 0.41 eV (46% of the mean size) in rev-vdW-DF2, 0.50 (55%) in r²SCAN+rVV10, 0.35 (39%) in optB88-vdW and 0.16 (18%) in RPBE. On average rev-vdW-DF2 put the 7 from the gas 0.56 eV (77%) too low, the 5 splittings on the surface 0.29 eV (31%) too low and the 3 recombinations 0.28 eV (22%) too high. In rev-vdW-DF2, 29 differences between them of over 0.2 eV (0.87 on average) were 58% off, and 86% had the right sign. So rev-vdW-DF2 missed our pass mark (0.2 eV and 25%, with differences under 50% off and 85% right in sign). RPBE met it. Trends between faces are barely tested. No measured case had a halogen, a precursor or a large ligand, or was on Mo or a silicide.", "In all 26 whole reactions that were checked against tabulated enthalpies (of metal halides, carbonyls and RuO₄), all four methods put the way from the gaseous precursor to the film too far uphill, by a mean 1.6 to 1.9 eV a molecule (47% to 57% of the mean size). Their spread doesn't show this error, and how it's shared among the steps is unknown.", "That check is of clean faces. Among spectators only two values were checked, water's binding among O on Ru and CO's barrier to burning among O on Rh (with 0.44 of a layer, against the measured 0.5), and the mean absolute error was 0.18 eV (20% of the mean size) in rev-vdW-DF2, 0.33 (37%) in r²SCAN+rVV10, 0.18 (21%) in optB88-vdW and 0.27 (30%) in RPBE. These are too few for a pass.", "A lower arrangement may exist. A fragment that is no step's reactant has seldom had such a start.", "Of 161 random states and tops on covered faces, a search twice as long from another seed found one lower by over 0.1 eV for 29 (18%), by 1.12 eV at most, and only a higher one for 25. It found one for 1 of the 2 that had none.", "In 14 random cases with no spin in the narrower cells, VASP's r²SCAN+rVV10 gave the saddles' heights over their two ends within 0.008 eV of this program's on average (1.0% of their mean size), and 0.04 eV at worst."], "outcome": "On the lowest proposed path DFT couldn't converge this step's saddle, so the barrier is only an estimate, which may be too high or too low. The top is no stationary point: DFT relaxed it with its reacting coordinates held where PET-MAD's path was highest, and with springs on any other bond within the adsorbate that was about to part. Its distances from the slab were held too, as a first relaxation slid away from that point or was otherwise unsound. ", "top_above_the_free_molecule_eV": {"clean": {"rev-vdW-DF2": -3.59, "r²SCAN+rVV10": -4.28, "optB88-vdW": -3.56, "RPBE": -0.29}}, "in_rev-vdW-DF2": {"apart": {}, "at_the_top": {"bonds_to_the_slab_Å": {"Ir1–Ir(s)": [2.51, 2.58, 2.6, 2.62, 2.69], "C9–Ir(s)": [2.07], "C10–Ir(s)": [2.18], "C12–Ir(s)": [2.16], "C16–Ir(s)": [2.19], "C28–Ir(s)": [2.12], "C30–Ir(s)": [2.11]}, "own_bonds_Å": {"C2–C6": 1.52, "C6–C9": 1.53, "C9–C10": 1.51, "C10–C12": 1.5, "Ir1–C14": 2.07, "C12–C14": 1.53, "C9–C16": 1.51, "C14–C16": 1.51, "C18–C20": 1.34, "C20–C22": 1.5, "C22–C25": 1.53, "C25–C28": 1.55, "C28–C30": 1.51, "C30–C32": 1.53, "C18–C35": 1.49, "C32–C35": 1.53}, "bader_charge_e": -0.5, "bader_charges_e": {"Ir1": 0.1, "C2": 0.01, "C6": 0.06, "C9": -0.09, "C10": -0.09, "C12": -0.09, "C14": -0.13, "C16": -0.11, "C18": -0.05, "C20": -0.04, "C22": 0.06, "C25": 0.05, "C28": -0.11, "C30": -0.11, "C32": 0.05, "C35": 0.04}, "work_function_eV": {"the_layer_alone": 4.48, "with_it": 4.0}, "wavenumbers_cm-1": "47i 43 59 94 99 110 114 119 139 147 168 172 184 200 226 236 283 298 308 324 332 379 404 409 430 476 493 530 565 589 610 669 682 695 725 727 775 789 792 798 809 852 863 882 889 904 930 939 955 958 968 975 981 993 1021 1027 1039 1043 1053 1060 1108 1124 1135 1165 1166 1176 1186 1208 1221 1238 1242 1251 1262 1266 1290 1297 1306 1314 1324 1341 1354 1389 1394 1402 1411 1414 1419 1428 1456 1660 2649 2804 2850 2856 2862 2881 2894 2895 2911 2929 2939 2940 2959 2964 2972 2990 2995 2999 3003 3027 3029", "to_the_nearest_spectators_Å": ["H37–H(l) 2.06", "H13–C(l) 2.36"], "structure_Å": "Ir1 0.00 0.00 0.62; C2 -0.18 -6.13 2.76; H3 -0.90 -6.66 2.07; H4 0.85 -6.31 2.40; H5 -0.29 -6.62 3.73; C6 -0.50 -4.65 2.84; H7 0.13 -4.19 3.62; H8 -1.55 -4.51 3.17; C9 -0.29 -3.82 1.56; C10 1.07 -3.85 0.92; H11 1.67 -4.74 1.19; C12 1.77 -2.54 1.17; H13 2.61 -2.66 1.86; C14 0.71 -1.60 1.74; H15 1.00 -1.13 2.70; C16 -0.60 -2.35 1.76; H17 -1.26 -2.14 2.62; C18 -0.16 2.24 3.65; H19 0.93 2.18 3.66; C20 -0.81 1.22 4.24; H21 -0.19 0.43 4.68; C22 -2.30 1.02 4.38; H23 -2.79 1.94 4.75; H24 -2.46 0.27 5.17; C25 -3.03 0.52 3.13; H26 -2.54 -0.39 2.77; H27 -4.03 0.19 3.46; C28 -3.26 1.49 1.95; H29 -4.31 1.30 1.63; C30 -3.17 3.00 2.05; H31 -4.18 3.42 2.26; C32 -2.18 3.74 2.95; H33 -2.28 4.80 2.66; H34 -2.54 3.71 4.00; C35 -0.69 3.42 2.91; H36 -0.36 3.34 1.85; H37 -0.15 4.30 3.30; Ir(s) -0.14 1.49 -1.49; Ir(s) 0.39 -1.26 -1.51; Ir(s) 2.28 0.53 -0.71; Ir(s) -1.81 -1.79 0.03; Ir(s) -2.34 1.01 0.10; Ir(s) -1.42 -4.42 -0.07; Ir(s) 0.93 -3.95 -1.26; Ir(s) 2.79 -2.14 -0.69; Ir(s) -2.99 3.59 0.03; H(l) 0.40 5.74 1.93; C(l) 4.95 -2.43 2.07"}}, "notes": ["In rev-vdW-DF2 the minimum just before the top lies 0.27 eV below the lowest state that the reactant's own search found, so no energy or rate is taken from that state."], "notes_on_the_results": {"doubts": ["Another path has a saddle in rev-vdW-DF2, at +4.19 eV from this top."]}, "run_times": ["a search for a fragment's layers with the learned potential PET-MAD (280 atoms): 9,107 s on 16 vCPUs (Intel Xeon).", "anneals by molecular dynamics, and relaxations with a learned potential, and not DFT (152 atoms): 111 s on one shared H100.", "relaxations with a learned potential, and not DFT (152 atoms): 2 s on one shared H100.", "rev-vdW-DF2 relaxation of a slab in our DFT code, 5 runs (152 atoms): 386 to 1,088 s each on 16 vCPUs (AMD EPYC, Intel Xeon).", "rev-vdW-DF2 single point on a slab in our DFT code, with a search for lower electronic states, 3 runs (152 to 189 atoms): 108 to 2,698 s each on 16 vCPUs (AMD EPYC, Intel Xeon).", "a search for a fragment's poses with the learned potential PET-MAD (157 atoms): 911 s on 16 vCPUs (AMD EPYC).", "a search for a step's saddles with the learned potential PET-MAD, 4 runs (157 to 189 atoms): 2,305 to 10,052 s each on 16 vCPUs (AMD EPYC, Intel Xeon).", "a search for a fragment's poses among spectators with the learned potential PET-MAD (189 atoms): 1,173 s on 16 vCPUs (Intel Xeon).", "rev-vdW-DF2 search for a saddle and its ends in our DFT code, with the learned potential PET-MAD choosing the steps, 2 runs (189 atoms): 3,316 to 13,333 s each on 16 vCPUs (AMD EPYC, Intel Xeon).", "r²SCAN+rVV10 single point on a slab in our DFT code, with a search for lower electronic states, 2 runs (152 to 189 atoms): 557 to 693 s each on 16 vCPUs (Intel Xeon).", "optB88-vdW single point on a slab in our DFT code, with a search for lower electronic states, 2 runs (152 to 189 atoms): 112 to 178 s each on 16 vCPUs (AMD EPYC, Intel Xeon).", "RPBE single point on a slab in our DFT code, with a search for lower electronic states, 2 runs (152 to 189 atoms): 108 to 215 s each on 16 vCPUs (AMD EPYC, Intel Xeon).", "rev-vdW-DF2 relaxation of a held top in our DFT code, with the learned potential PET-MAD choosing the steps (189 atoms): 363 s on 16 vCPUs (Intel Xeon).", "rev-vdW-DF2 force constants of an adsorbate by finite differences in our DFT code, 7 runs (189 atoms): 1,659 to 6,218 s each on 16 vCPUs (Intel Xeon)."]}